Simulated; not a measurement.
{"formula": "Ba3Al3Si2", "space_group": "Cmcm", "property": "plasma frequency and Fermi velocity", "method": {"name": "r²SCAN", "program": "The DFT code and BoltzTraP2 26.3.1", "known_error": "In our tests on 28 metals, its plasma frequencies missed the measured ones by 13% in the median and were mostly too high, most of all in the magnets Fe and FeSn, at 1.7 and 2.6 times the measured."}, "notes": ["BoltzTraP2 interpolated the bands from 220 irreducible k-points. The sums over the Fermi surface are at 300 K, without spin–orbit coupling. The plasma frequency is Drude's, unscreened. All electrons are taken to have one mean free path λ, which isn't calculated. Correlations that make electrons heavier are left out."], "structure": {"cell": {"a": 4.313, "b": 13.043, "c": 16.997}, "sites": [["Ba", "4c", 0, 0.0148, 0.25], ["Ba", "8f", 0, 0.3325, 0.0943], ["Al", "4c", 0, 0.7306, 0.25], ["Al", "8f", 0, 0.0656, 0.0555], ["Si", "8f", 0, 0.3751, 0.6193]], "relaxed_in": "r²SCAN", "starting_structure": "a calculated one from the Alexandria database"}, "values": {"plasma_frequency_eV": 2.01, "rms_fermi_velocity_1e5_m_per_s": 3.95, "resistivity_times_mean_free_path_1e-16_ohm_m2": 51.5, "lowest_plasma_frequency_eV": 1.16, "highest_plasma_frequency_eV": 2.96, "resistivity_times_mean_free_path_along_best_axis_1e-16_ohm_m2": 25.5, "resistivity_times_mean_free_path_along_worst_axis_1e-16_ohm_m2": 128}, "ground_state": {"method": "r²SCAN", "program": "dft", "energy_above_hull_meV_per_atom": 46, "magnetic_order": "none"}, "notes_on_the_results": {"notes": ["The plasma frequency is 2.96 eV along a, 1.41 along b and 1.16 along c, with a root mean square of 2.01. On their own k-mesh, these sums have 0.30 states per eV and atom at the Fermi level.", "The resistivity times λ is 25.5 × 10⁻¹⁶ Ω m² along a, 89.1 along b and 128 along c, with a harmonic mean of 51.5."]}, "run_times": {"this_property": ["r²SCAN single point with band energies, 5 runs (16 atoms, 108 k-points): from 10 s (bands at 96 k-points) to 28 s (bands at 320 k-points) on 16 vCPUs (AMD EPYC), summing to 95 s.", "BoltzTraP2, band interpolation and Boltzmann transport, 3 runs (16 atoms, 7 bands): from 2 s (48 irreducible k-points) to 3 s (220 irreducible k-points) on 4 vCPUs (AMD EPYC), summing to 8 s.", "Together these used 26 vCPU-minutes."]}}